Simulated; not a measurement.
{"material": "amorphous Si₄₁Ca₂₅B₁₉Al₁₅ oxynitride with 10% N", "nominal_atomic_percent": {"Al": 5.99, "B": 7.59, "Ca": 9.98, "N": 6.01, "O": 54.07, "Si": 16.37}, "how_its_cells_were_made": "The learned potential PET-MAD-S 1.6 cooled 6 melts of about 100 atoms (starting temperature 4000 to 4400 K) at 110 to 120 K/ps, with its pressure corrected to DFT's, to 45% of their starting temperature, and then to 300 K in a few ps. VASP, in r²SCAN+rVV10 without spin, then relaxed each glass's atoms and volume at 0 K. Springs kept the hot anions from pairing. So fast a quench leaves more disorder than a real glass has, and the composition may really crystallise or unmix.", "caution": "Some of these results are doubtful; see the notes after them.", "cell": "Number 4 of 6. One cell's values scatter about the glass's.", "atoms_in_the_cell": {"Al": 6, "B": 6, "Ca": 10, "N": 6, "O": 53, "Si": 17}, "structure": {"method": "A learned potential's quench, last relaxed in r²SCAN+rVV10 by our DFT code.", "cubic_cell_side_angstrom": 10.9, "positions_angstrom": {"Al": [[6.57, 4.48, 1.26], [7.9, 1.58, 1.34], [0.36, 7.39, 1.85], [10.88, 3.72, 6.18], [7.97, 10.71, 3.92], [5.7, 2.25, 3.08]], "B": [[6.2, 8.08, 9.93], [8.58, 5.49, 8.13], [1.02, 3.7, 3.5], [8.14, 0.68, 9.94], [8.72, 5.98, 1.92], [10.58, 10.15, 2.68]], "Ca": [[5.89, 6.33, 7.33], [8.16, 3.23, 4.78], [4.41, 0.09, 8.38], [1.23, 9.68, 8.38], [3.2, 4.06, 6.66], [7.91, 8.77, 1.2], [10.87, 1.0, 0.46], [6.51, 3.01, 9.08], [8.39, 9.44, 8.15], [3.0, 6.98, 9.55]], "N": [[7.97, 1.18, 8.71], [0.08, 3.03, 4.33], [8.42, 0.2, 0.24], [0.48, 9.2, 2.05], [0.77, 3.82, 2.01], [6.05, 4.04, 2.98]], "O": [[4.37, 1.86, 2.02], [1.34, 7.62, 0.3], [3.98, 5.91, 3.29], [7.05, 1.04, 2.79], [5.1, 4.97, 5.54], [9.11, 1.14, 4.51], [9.27, 9.93, 2.95], [9.47, 4.98, 5.65], [1.77, 7.5, 7.77], [10.25, 2.43, 9.38], [7.54, 10.34, 5.64], [9.57, 7.02, 1.74], [7.05, 2.89, 0.59], [9.79, 5.07, 8.68], [7.52, 5.98, 1.33], [1.32, 2.67, 6.9], [8.44, 7.47, 4.92], [4.88, 10.76, 5.9], [3.25, 1.85, 5.45], [7.43, 4.82, 8.18], [6.39, 6.52, 3.79], [2.44, 0.28, 7.4], [5.36, 7.32, 9.22], [6.21, 9.73, 7.84], [9.42, 2.3, 1.87], [4.4, 2.74, 10.24], [9.13, 4.85, 2.69], [7.54, 8.23, 9.86], [6.0, 8.24, 5.71], [9.62, 4.3, 0.26], [3.42, 9.22, 9.52], [1.02, 4.2, 10.15], [1.35, 6.53, 2.93], [3.11, 4.7, 0.5], [10.24, 0.08, 8.01], [4.34, 0.34, 10.77], [5.61, 8.9, 0.13], [10.78, 7.32, 5.94], [5.02, 2.12, 7.38], [8.61, 6.72, 7.39], [1.12, 10.27, 10.54], [0.78, 0.61, 5.33], [3.87, 4.9, 8.76], [9.54, 2.63, 6.87], [2.09, 4.35, 4.09], [0.22, 0.56, 2.85], [2.24, 2.16, 0.51], [5.61, 4.94, 10.76], [6.97, 9.13, 3.37], [2.46, 6.64, 5.34], [5.84, 2.07, 4.83], [1.02, 5.09, 6.76], [3.14, 9.35, 1.23]], "Si": [[4.8, 1.51, 5.89], [10.35, 4.02, 9.75], [1.78, 3.77, 0.63], [10.68, 1.35, 4.25], [9.56, 1.54, 8.08], [9.96, 3.8, 1.78], [1.28, 6.66, 6.5], [1.56, 9.2, 0.76], [1.9, 1.29, 6.29], [6.94, 7.88, 4.38], [9.35, 6.57, 5.89], [2.48, 5.94, 3.86], [4.24, 4.39, 10.24], [3.85, 1.74, 0.54], [5.35, 5.27, 3.95], [6.15, 9.8, 6.25], [4.15, 9.6, 0.01]]}}, "density": {"method": "The volume that VASP's r²SCAN+rVV10 gave after the learned potential's quench.", "known_error": "It was 4% from the measured density (root mean square) in 45 oxide glasses and dense films.", "g_per_cm3": 2.61}, "thermal_conductivity": {"method": "Calculated by the harmonic theory of Allen and Feldman, in r²SCAN+rVV10 without spin, by our plane-wave PAW DFT code. That relaxed the cell's atoms again at its volume, to 0.003 eV/Å, and found its force constants by perturbation theory, at 500 eV and Γ. They were interpolated to 4×4×4 wavevectors, with the long-ranged forces of the Born charges. A mode's diffusivity sums its couplings to the others by the heat flux, and we gave that sum's delta function a Gaussian's standard deviation of 1.5 meV, which is four spacings of the lower half of the modes. The modes have Bose–Einstein statistics, and the structure is frozen at every temperature. Anharmonicity, the long free paths of sound waves, any electrons' heat and a film's interfaces are left out.", "known_error": "It usually reads low, and it failed its check on films. For about 55 bulk oxide glasses at room temperature, it gave a median 0.8 of the measured value, and 0.65 to 1.1 for eight in ten. About a quarter of those were measured as diffusivities, which we multiplied by our own heat capacities. For 19 oxide and nitride films the median was 0.8 too, but that range was 0.5 to 1.6, and it predicted the changes between one laboratory's films no better than assuming none. In–Zn and In–Ga–Zn oxides read 0.45 to 0.75, and no oxide of Hf or Zr could be checked. Other temperatures are nearly unchecked, and the cold values can be much lower still, as Si₃N₄'s was at 100 K.", "at_300_k_w_per_m_k": 0.802, "along_x_y_and_z_at_300_k_w_per_m_k": [0.91, 0.774, 0.722], "by_temperature_w_per_m_k": {"100 K": 0.408, "150 K": 0.565, "200 K": 0.672, "250 K": 0.747, "300 K": 0.802, "400 K": 0.877, "500 K": 0.923, "600 K": 0.953}}, "dielectric_response": {"method": "Perturbation theory in r²SCAN+rVV10 by our DFT code, on a shifted 2×2×2 mesh, with the ions' part from the harmonic modes at Γ. One soft mode can dominate that part in a cell.", "known_error": "These weren't themselves checked against measurements. In 356 oxide cells both constants were a median 2% above those of a method in VASP, whose static constant erred by about 25% against measured oxides. That one was 1.6 to 1.8 times too high for five of nine films with much La or Zr, and only 0.4 to 0.6 of the four highest measured constants, those of Nb₂O₅, SrTa₂O₆, LaLuO₃ and a bismuth borate.", "electronic_dielectric_constant": 2.61, "static_dielectric_constant": 7.24, "mean_born_charges_e": {"Al": 2.69, "B": 1.94, "Ca": 2.36, "N": -1.97, "O": -1.74, "Si": 3.09}}, "notes_on_the_results": {"caution": ["In this cell, as last relaxed in r²SCAN+rVV10 by our DFT code, boron has only two neighbours within 2 Å at 1 of 6 sites. The learned potential's fast quench often leaves such atoms, which a real glass needn't have. In r²SCAN+rVV10, cells with them typically have a harmonic mode at 1,800 to 2,100 cm⁻¹, which cells without them lack."]}, "run_times": ["r²SCAN+rVV10 relaxation, perturbation theory with a field and Allen–Feldman sums in our DFT code (98 atoms): 416 s on 16 vCPUs (AMD EPYC)."]}